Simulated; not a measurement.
{"formula": "Mg3(BO3)2", "space_group": "Pnnm", "property": "relaxed structure and ground state", "method": {"name": "revPBE", "program": "dft", "in_general": "The crystal is relaxed with density functional theory in a plane-wave PAW code, using revPBE, a GGA functional, with spin. DFT starts from a learned potential's guess (PET-MAD or PET-OMat) where that lies near the starting structure, and from the starting structure too where the guess goes far. A few collinear magnetic orders are tried wherever a moment survives, and the relaxation keeps the starting symmetry unless such an order lowers it. All this is at 0 K, for perfectly ordered crystals, without zero-point energy, spin–orbit coupling, a Hubbard U or long-range dispersion forces."}, "structure": {"cell": {"a": 4.572, "b": 5.518, "c": 8.581}, "sites": [["Mg", "2a", 0, 0, 0], ["Mg", "4f", 0, 0.5, 0.1872], ["B", "4g", 0.4548, 0.2544, 0], ["O", "4g", 0.2515, 0.6811, 0], ["O", "8h", 0.2004, 0.7048, 0.362]], "relaxed_in": "revPBE", "starting_structure": "a measured one from the Crystallography Open Database", "before_relaxation": {"space_group": "Pnnm", "cell": {"a": 4.497, "b": 5.398, "c": 8.416}, "sites": [["Mg", "2a", 0, 0, 0], ["Mg", "4f", 0, 0.5, 0.1872], ["B", "4g", 0.4547, 0.2546, 0], ["O", "4g", 0.2502, 0.6778, 0], ["O", "8h", 0.2029, 0.7045, 0.3613]]}}, "values": {"volume_Å3_per_atom": 9.84, "density_g_per_cm3": 2.92, "formation_energy_eV_per_atom": -2.503, "band_gap_eV": 5.07, "least_direct_gap_eV": 5.37, "magnetic_order": "none"}, "measured": ["Measured at an unlisted temperature: a = 4.497 Å, b = 5.398 Å and c = 8.416 Å (Zeitschrift für Kristallographie 166, 129, 1984; COD 9011448). The relaxed volume is 6.0% larger. In the measured cell, the relaxed fractional coordinates put every atom within 0.02 Å of its measured place."], "notes_on_the_results": {"notes": ["Relaxed Mg₃(BO₃)₂: space group Pnnm, 22 atoms in the primitive cell, 9.84 Å³ per atom, 2.92 g/cm³", "Neighbours: Mg1 has 6 O (2 at 2.10 and 4 at 2.13 Å) [MgO₆ octahedron, angles 67 to 113°]. Mg2 has 6 O (2 at 2.09, 2 at 2.17 and 2 at 2.21 Å) [MgO₆ octahedron, angles 81 to 106°]. B has 3 O (1 at 1.39 and 2 at 1.41 Å). O1 has 1 B at 1.39 Å and 3 Mg (1 at 2.10 and 2 at 2.21 Å). O2 has 1 B at 1.41 Å and 3 Mg (1 at 2.09, 1 at 2.13 and 1 at 2.17 Å). The shortest Mg–Mg distance is 3.19 Å.", "Formation energy: −2.503 eV per atom, from hcp Mg (space group P6_3/mmc), α-rhombohedral B (space group R-3m) and O₂ molecules.", "Magnetism: no moments survive from a start with parallel spins.", "Band gap (revPBE): 5.07 eV, indirect, from a point near k = (0.44, 0, 0) to Γ. The least direct gap is 5.37 eV, at Γ. Here k is in the reciprocal axes of the conventional cell."]}, "run_times": {"this_calculation": ["The learned potential PET-MAD, first guess at the structure, which DFT may not use (22 atoms): 10 s on 4 vCPUs (Intel Xeon).", "revPBE single point, 2 runs (22 atoms): 11 s (48 k-points, spin-polarised) and 11 s (180 k-points) on 4 vCPUs (AMD EPYC).", "revPBE relaxation (22 atoms, 48 k-points, 7 steps): 14 s on 4 vCPUs (AMD EPYC).", "revPBE single point with band energies, 3 runs (22 atoms, 48 k-points): from 5 s (bands at 15 k-points) to 10 s (bands at 70 k-points) on 4 vCPUs (AMD EPYC), summing to 20 s.", "Together these used 4.4 vCPU-minutes."]}}